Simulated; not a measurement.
{"formula": "YMgAu2Ga2", "space_group": "P-3m1", "property": "relaxed structure and formation energy", "method": {"name": "r²SCAN", "program": "our DFT code", "known_error": "On alloys and other crystals with few anions or none in our tests, it missed measured formation enthalpies by 0.05 eV per atom and volumes by 1.5% on average. Its competing phases and elements may have used any of our builds. Put on one zero, their energies agreed within 0.13 meV per atom in nine of ten, but about one magnetic run in fifty ended in another state."}, "notes": ["A learned potential took the relaxation's first steps, and DFT finished it. No distortion of lower symmetry was looked for, except any that an order of spins or orbitals brings, so the crystal may be unstable against one.", "The values with spin–orbit coupling rest on a further run, with no atom moved. All the others leave it out. In our tests on six compounds, our DFT code and VASP differed by 0.01 eV per atom on average in the coupling's effect on the formation energy.", "The hull is built from a list of measured and predicted phases of these elements, in the same method. Most of those were relaxed by a learned potential and then loosely by DFT, which in a few left the potential's cell as it was.", "In our tests the cohesive energies of 22 transition metals missed by 0.4 eV per atom on average, and a compound carries its elements' errors in proportion.", "The states at the Fermi level are averaged over about 0.1 eV.", "The formation energy is relative to hcp Y (ferromagnetic in r²SCAN, unlike the real metal; the moments lower that metal by about 40 meV per Y atom), hcp Mg, fcc Au and α-Ga.", "Our list of phases has no other structure of this formula, so none was compared."], "values": {"formation_energy_eV_per_atom": -0.682, "energy_above_hull_meV_per_atom": 7, "cohesive_energy_eV_per_atom": 3.74, "band_gap_eV": 0.0, "states_at_fermi_level_per_eV_per_atom": 0.44, "unenhanced_sommerfeld_coefficient_mJ_per_K2_per_mol_of_atoms": 1.04, "density_g_per_cm3": 9.3, "volume_Å3_per_atom": 19.25, "magnetic_order": "none", "formation_energy_with_spin_orbit_eV_per_atom": -0.706, "band_gap_with_spin_orbit_eV": 0.0, "states_at_fermi_level_with_spin_orbit_per_eV_per_atom": 0.44, "dimensions_of_bonding": 3, "is_polar": false, "nearest_neighbours_Å": {"Au–Ga": 2.56, "Mg–Au": 2.96, "Y–Ga": 3.18}, "neighbours": {"Y": "6 Ga at 3.18 Å, 6 Au at 3.19 Å and 2 Mg at 3.40 Å", "Mg": "6 Au at 2.96 Å, 6 Ga at 2.97 Å and 2 Y at 3.40 Å", "Au": "4 Ga (3 at 2.56 and 1 at 3.01 Å), 3 Mg at 2.96 Å and 3 Y at 3.19 Å", "Ga": "4 Au (3 at 2.56 and 1 at 3.01 Å), 3 Mg at 2.97 Å and 3 Y at 3.18 Å"}, "shortest_distances_of_other_pairs_Å": {"Au–Au": 3.93, "Ga–Ga": 3.97}, "lowest_mixture_of_other_formulas": [{"formula": "YAuGa3", "space_group": "I4mm", "share_of_atoms": 0.417, "formation_energy_eV_per_atom": -0.614, "structure_is_by_analogy": true}, {"formula": "MgAu", "space_group": "Pm-3m", "share_of_atoms": 0.333, "formation_energy_eV_per_atom": -0.61, "structure_is_from": "the Materials Project"}, {"formula": "YAuGa", "space_group": "Imm2", "share_of_atoms": 0.25, "formation_energy_eV_per_atom": -0.921, "structure_is_by_analogy": true}], "energy_above_that_mixture_meV_per_atom": 7}, "structure": {"cell": {"a": 4.427, "c": 6.805}, "sites": [["Y", "1a", 0, 0, 0], ["Mg", "1b", 0, 0, 0.5], ["Au", "2d", "1/3", "2/3", 0.2809], ["Ga", "2d", "1/3", "2/3", 0.723]], "relaxed_in": "r²SCAN", "before_relaxation": {"source": "a calculated one from the Alexandria database", "space_group": "P-3m1", "cell": {"a": 4.49, "c": 6.774}, "sites": [["Y", "1a", 0, 0, 0], ["Mg", "1b", 0, 0, 0.5], ["Au", "2d", "1/3", "2/3", 0.2769], ["Ga", "2d", "1/3", "2/3", 0.7332]]}}, "notes_on_the_results": {"notes": ["No lower state came from starting with parallel or opposed spins."]}, "run_times": {"relaxation_and_ground_state": ["The learned potential PET-MAD, first guess at the structure, which DFT may not use (6 atoms): 11 s on 4 vCPUs (AMD EPYC).", "Our DFT code, r²SCAN single point, 9 runs: from 7 s (6 atoms, 320 k-points, light settings) to 19 s (12 atoms, 192 k-points, spin-polarised, light settings) on 4 vCPUs (AMD EPYC), summing to 1.8 min.", "Our DFT code, r²SCAN single point, 2 runs (12 atoms, spin-polarised, light settings): 12 s (160 k-points) and 17 s (256 k-points) on 16 vCPUs (AMD EPYC).", "Our DFT code, r²SCAN relaxation (6 atoms, 450 k-points, 6 steps): 26 s on 4 vCPUs (AMD EPYC).", "Our DFT code, r²SCAN single point with band energies (6 atoms, 450 k-points, bands at 254 k-points): 24 s on 4 vCPUs (AMD EPYC).", "Our DFT code, r²SCAN single point with density of states (6 atoms, 240 k-points, 1,920-point k-mesh for the density of states): 14 s on 4 vCPUs (AMD EPYC).", "Our DFT code, r²SCAN+SOC single point with density of states (6 atoms, 240 k-points, 1,920-point k-mesh for the density of states): 15 s on 16 vCPUs (AMD EPYC).", "Together these used 24 vCPU-minutes."]}}